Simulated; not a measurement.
{"formula": "Bi2NiAlO6", "space_group": "R3", "property": "infrared spectrum", "method": {"name": "r²SCAN+U (U = 2.4 eV on Ni), from the harmonic vibrations at Γ and the Born charges, with those charges from Berry phases, and with the electronic permittivity in HSE06", "program": "dft", "known_error": "In our tests of r²SCAN on 200 measured infrared and Raman lines of 41 crystals, half of the frequencies were within 1.6% and nine in ten within 7%, soft ones worst, but no intensity was compared with a measurement; none of those tests was on a magnet."}, "notes": ["In our tests HSE06's electronic permittivity was 5% below the measured one in MnO, and 7 to 25% below PBEsol+U's in four oxides.", "By symmetry, the optical modes are 9A + 9E, seen in both Raman and infrared spectra.", "Only a few kinds of bond are examined in naming a mode's motion, so it may also stretch others.", "The magnetic order has less symmetry than the atoms, and the modes are averaged over its domains, so any splitting that it causes is left out.", "The lines are at their harmonic, transverse frequencies. Stability away from Γ wasn't calculated. Intensities are areas, averaged over directions and for a mole of the formula as it's written. A relative one has the largest as 100. Brackets give the direction of the field that is absorbed. Only the main shares of the kinetic energy are given.", "r²SCAN can greatly overstate the polar distortion of a salt of Pb or Bi, and the frequencies and the static permittivity may then be well off.", "The values leave out spin–orbit coupling.", "The remaining notes are on the crystal's structure and ground state.", "In our tests on oxides of divalent Mn or Ni, the gap in r²SCAN with a U was mostly too narrow, by up to 1.8 eV.", "r²SCAN+U can choose the wrong magnetic order, or give one to a crystal that really has none."], "caution": "Some of these results are doubtful; see the notes after them.", "values": {"infrared_active_lines": 18, "strongest_line_cm-1": 293, "its_intensity_km_per_mol": 1203, "total_intensity_km_per_mol": 9009, "highest_polar_longitudinal_frequency_cm-1": 650, "lines": [{"frequency_cm-1": 101, "symmetry": "E (⊥ c)", "relative_intensity": 42, "raman_active": true, "kinetic_energy": "Bi 87%"}, {"frequency_cm-1": 121, "symmetry": "A (∥ c)", "relative_intensity": 1, "raman_active": true, "kinetic_energy": "Bi 92%"}, {"frequency_cm-1": 172, "symmetry": "E (⊥ c)", "relative_intensity": 82, "raman_active": true, "kinetic_energy": "Bi 38%, Ni 35%, O 24%"}, {"frequency_cm-1": 179, "symmetry": "A (∥ c)", "relative_intensity": 49, "raman_active": true, "kinetic_energy": "O 32%, Bi 31%, Ni 25%"}, {"frequency_cm-1": 259, "symmetry": "E (⊥ c)", "relative_intensity": 58, "raman_active": true, "kinetic_energy": "O 70%, Ni 24%"}, {"frequency_cm-1": 273, "symmetry": "A (∥ c)", "relative_intensity": 78, "raman_active": true, "kinetic_energy": "Ni 52%, O 43%"}, {"frequency_cm-1": 292, "symmetry": "A (∥ c)", "relative_intensity": 2, "raman_active": true, "kinetic_energy": "O 91%"}, {"frequency_cm-1": 293, "symmetry": "E (⊥ c)", "relative_intensity": 100, "raman_active": true, "kinetic_energy": "O 68%, Ni 25%"}, {"frequency_cm-1": 329, "symmetry": "A (∥ c)", "relative_intensity": 3, "raman_active": true, "kinetic_energy": "O 86%"}, {"frequency_cm-1": 347, "symmetry": "E (⊥ c)", "relative_intensity": 42, "raman_active": true, "kinetic_energy": "O 88%"}, {"frequency_cm-1": 367, "symmetry": "E (⊥ c)", "relative_intensity": 55, "raman_active": true, "kinetic_energy": "O 84%, Al 15%", "motion": "stretches Al–O"}, {"frequency_cm-1": 422, "symmetry": "A (∥ c)", "relative_intensity": 67, "raman_active": true, "kinetic_energy": "Al 56%, O 43%"}, {"frequency_cm-1": 424, "symmetry": "E (⊥ c)", "relative_intensity": 24, "raman_active": true, "kinetic_energy": "O 89%"}, {"frequency_cm-1": 453, "symmetry": "E (⊥ c)", "relative_intensity": 75, "raman_active": true, "kinetic_energy": "O 64%, Al 34%"}, {"frequency_cm-1": 482, "symmetry": "A (∥ c)", "relative_intensity": 2, "raman_active": true, "kinetic_energy": "O 96%"}, {"frequency_cm-1": 530, "symmetry": "A (∥ c)", "relative_intensity": 7, "raman_active": true, "kinetic_energy": "O 94%", "motion": "stretches Al–O"}, {"frequency_cm-1": 556, "symmetry": "E (⊥ c)", "relative_intensity": 57, "raman_active": true, "kinetic_energy": "O 88%", "motion": "stretches Al–O"}, {"frequency_cm-1": 644, "symmetry": "A (∥ c)", "relative_intensity": 4, "raman_active": true, "kinetic_energy": "O 98%", "motion": "stretches Al–O"}]}, "structure": {"cell": {"a": 5.437, "c": 13.772}, "sites": [["Bi", "3a", 0, 0, 0], ["Bi", "3a", 0, 0, 0.5083], ["Al", "3a", 0, 0, 0.2238], ["Ni", "3a", 0, 0, 0.7253], ["O", "9b", 0.0991, 0.3367, 0.2909], ["O", "9b", 0.0914, 0.7271, 0.797]], "relaxed_in": "r²SCAN+U (U = 2.4 eV on Ni)", "starting_structure": "a guess, made by putting other elements into a known structure and scaling its cell"}, "ground_state": {"method": "r²SCAN+U", "program": "dft", "energy_above_hull_meV_per_atom": 89, "magnetic_order": "antiferromagnetic", "kind_of_order_is_decided_in_this_method": false}, "notes_on_the_results": {"notes": ["The second strongest line, at 172 cm⁻¹, is 82% as strong as the strongest, so a small error could make them change places.", "The Born charges, as means over directions and each element's atoms, are 4.87 for Bi, 2.89 for Al, 2.10 for Ni and −2.46 for O. A line's dipole needn't follow from the mean Born charges, since their principal values run from −3.22 to −1.58 for O.", "The remaining notes are on the crystal's structure and ground state.", "The magnetic order is undecided, since the states that were compared may fill their orbitals differently."]}, "run_times": {"this_property": ["r²SCAN+U finite-difference Γ-point phonons with their ground state (20 atoms, 196 k-points, spin-polarised): 44 min on 16 vCPUs (Intel Xeon).", "r²SCAN+U single point with Berry-phase polarisation, 61 runs (20 atoms, 196 k-points, spin-polarised): 29 s to 2.6 min each on 16 vCPUs, summing to 68 min.", "HSE06 single point (20 atoms, 32 k-points, spin-polarised): 6.2 min on 16 vCPUs (Intel Xeon).", "HSE06 DFPT permittivity and Born charges with their ground state (20 atoms, 32 k-points, further k-points of its own for the field's response, spin-polarised): 40 min on 32 vCPUs (Intel Xeon).", "Together these used 53 vCPU-hours."]}}